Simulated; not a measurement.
{"title": "First ligand exchange, on hydroxylated monoclinic HfO₂(-111), with 2.3 terminal OH and 2.3 bridging OH per nm²: AlCl₃ monomer binds at O–H and loses Cl as HCl", "sort": "first ligand exchange", "process": "Steps of this sort occur in a precursor's half-cycle of atomic layer deposition. These molecules and this surface are one of many combinations that were calculated for comparison, and need not be a working process.", "equation": "O–H* + AlCl₃ → O–AlCl₂* + HCl", "notation": "A star marks what is bound to the surface. AlCl₃ arrives as a monomer. Such compounds can form dimers or chains, and the energies leave out what it takes to part those.", "surface": "hydroxylated monoclinic HfO₂(-111), with 2.3 terminal OH and 2.3 bridging OH per nm²", "molecules": ["AlCl₃, aluminium trichloride", "HCl, hydrogen chloride"], "series": [{"series": "on several surfaces: AlCl₃ monomer binds at X–H and loses Cl as HCl", "what_changes": "the surface", "here": "hydroxylated monoclinic HfO₂(-111), with 2.3 terminal OH and 2.3 bridging OH per nm²"}, {"series": "on hydroxylated monoclinic HfO₂(-111), with 2.3 terminal OH and 2.3 bridging OH per nm²: MCl₃ binds at O–H and loses Cl as HCl", "what_changes": "the central atom M", "here": "Al (monomer)"}, {"series": "on hydroxylated monoclinic HfO₂(-111), with 2.3 terminal OH and 2.3 bridging OH per nm²: AlL₃ binds at O–H and loses L as HL", "what_changes": "the ligand L", "here": "Cl (monomer)"}, {"series": "on hydroxylated monoclinic HfO₂(-111), with 2.3 terminal OH and 2.3 bridging OH per nm²: AlCl₃ monomer loses one Cl after another, the first as it arrives from the gas", "what_changes": "the number of ligands already lost", "here": 0}], "method": {"slab": "The slab was cut from the bulk crystal, with 3 trilayers, of which the lowest is held. Water was split on it, at places that were sought with the learned potential PET-MAD and ranked in r²SCAN+rVV10. Its back has the same ending, which is held too. The cell has r²SCAN+rVV10's own lattice constants. A terminal OH can lean over to bridge two Hf at almost no change of energy, so an adsorbate can move it. On the like face of ZrO₂ every OH is bridging. For this record DFT relaxed all but the 45 held atoms of the slab's 126 (Hf₃₆H₁₂O₇₈), in a periodic cell of 11.87 by 12.09 Å at 114° (1.31 nm²) that is 27.5 Å high. Any DFT that went into making the slab beforehand, as for its lattice constants, was done in our DFT code, another plane-wave PAW code.", "dft": "Plane-wave PAW DFT in VASP 6.6.1, with a cutoff of 500 eV, the Γ point alone, Gaussian smearing of 0.01 eV and a dipole correction. Each gas is one molecule in a box, at the same cutoff. The PAW datasets are VASP's Al, Cl_h, H_GW, Hf_sv_GW and O_GW_new, whose projectors are applied in real space on slabs. Structures were converged on r²SCAN+rVV10's own forces, to 0.03 eV/Å unless a doubt says otherwise, by our optimiser, in which a learned potential only chooses the next point. Each energy is then a single point from a fresh start, with its total moment held at a whole number. Where a closed shell on a slab had orbitals that polarise easily, or a narrow gap, a start with opposed moments was tried too, and a triplet if that won, if the gap was narrow or, in r²SCAN+rVV10, if one atom had filled and empty levels close together. A molecule with a small gap was tried at other total moments. Other methods began from r²SCAN+rVV10's moments, and on a slab kept an open shell's total. The lowest state is given, and that search can miss a lower one. The values in HSE06-D3(BJ), rev-vdW-DF2 and RPBE are such single points on r²SCAN+rVV10's structures, and not those methods' own minima or saddles. RPBE has no dispersion term, so can put a state that dispersion binds, as it does a large adsorbed molecule, far too high. Short launches in RPBE start each run, seed its spins, and print the charges of r²SCAN+rVV10's orbitals, which they then hold still. Their energies and forces, of which VASP can warn, aren't used.", "search": "Paths were searched with the potential PET-MAD (PET-MAD-S 1.6, learned from r²SCAN without spin), with D3(BJ) added. From 26 choices of reacting atoms it relaxed 237 poses with the bonds half made, tried to climb from 38 of them to saddles, and drove the bonds from 20 other starts, and found 20 paths, repeats included. The choices were of these sorts: at an OH bonded to one Hf, with that group's own hydrogen; at an OH bonded to two Hf, with that group's own hydrogen; at an OH bonded to two Hf, with the proton of a neighbour, an OH bonded to one Hf; at an OH bonded to one Hf, with the proton of a neighbour, an OH bonded to two Hf; at an O atom bonded to three Hf, with the proton of a neighbour, an OH bonded to two Hf; at an O atom bonded to three Hf, with the proton of a neighbour, an OH bonded to one Hf; at an OH bonded to one Hf, with that group's own hydrogen, from a start that also touches an O atom bonded to three Hf; at an OH bonded to two Hf, with that group's own hydrogen, from a start that also touches an OH bonded to one Hf; and 2 more. A second learned potential made 167 further searches for saddles and relaxed 200 poses of the adsorbed gas. 6 of the lowest paths were then tried in DFT. The record gives one that runs downhill from the gas if there is one, and otherwise the lowest, preferring those without side reactions. Each saddle has a negative curvature in DFT, and was followed down on both sides. A lower path, or another reaction altogether, may exist. Any barrier between the gas and the path's start wasn't searched for in DFT.", "zero_point_terms": "They are harmonic, from the vibrations of 10 atoms at and around the reacting bonds, with all the others held. Each is for r²SCAN+rVV10's own states, and needn't suit a method whose value is between others. DFT's are from central differences of 0.03 Å, which soften the turning of an X–H, so that a free H₂'s or HF's reads up to about 200i cm⁻¹. "}, "known_errors": ["This sort of step missed our check against measurements. Against 4 measured apparent activation energies, of silanes with silica's OH and of water with Al–CH₃, with zero-point terms added, r²SCAN+rVV10 was off by 0.27 eV on average (31% of their mean size), and too low in 2. On the same structures the error was 0.26 eV (30%) in HSE06-D3(BJ), 0.28 eV (33%) in rev-vdW-DF2, 0.48 eV (56%) in RPBE. Of 5 differences over 0.3 eV between those cases, r²SCAN+rVV10 had the right sign in 3, and was off by 0.45 eV (55%) on average. One reference was measured in supercritical CO₂, and one is our slope through two measured rates. No barrier of a metal precursor, or on a nitride, was checked. As a rough test of energies, one molecule's ligand exchanges in r²SCAN+rVV10 released this share of a whole cycle's measured heat, which includes the film's condensation: 72% for Al₂O₃. These checks, and any counts of repeated searches, are from calculations in our DFT code, another code. On our DFT code's structures for 81 cases, VASP's barriers and energies differed from that code's by a mean 0.016 eV in r²SCAN+rVV10 (1.4% of their mean size), by 0.009 eV or less in HSE06-D3(BJ) and RPBE (under 1%), and by 0.031 eV in rev-vdW-DF2 (3%). In the 38 quickest of 64 cases that were repeated whole, r²SCAN+rVV10's values differed by a median 0.013 eV (1%). But three of those searches ended with another path or site, and had values up to fourfold, or 1.5 eV, apart.", "In 97 random steps of this kind, searched with one potential, a second search with twice the tries found a path more than 0.1 eV lower, or one with no barrier, in 16, where barriers averaged 0.9 eV. Three slower ones hadn't ended, and neither search can find a mechanism that wasn't among its routes.", "In our DFT code, a finer k-mesh moved barriers and reaction energies by under 0.01 eV on average (under 1%), and by 0.17 eV at most.", "Energies are electronic ones, extrapolated to no smearing, with no zero-point, thermal or entropy terms and no spin–orbit coupling. They hold for this slab and coverage, and the slab's size wasn't varied for this case."], "doubts": ["Some of these results are doubtful; see the notes after them."], "reacting_bonds": {"site_and_mechanism": "at an OH bonded to one Hf, with that group's own hydrogen, from a start that also touches an O atom bonded to three Hf", "bonds_to_form": ["H124–Cl128", "Al127–O121"], "bonds_to_break": ["O121–H124"], "pairs_that_the_search_drew_together": ["Al127–O109"], "bonds_free_to_break_or_stay": ["Al127–Cl128"]}, "outcome": "One saddle was found on the path. After that the atoms had to be dragged into the product's bonding, and fell out of it when they were let go, so the path's end is no minimum. The path's largest rise is from intermediate 1 to the products apart.", "values": [{"quantity": "barrier, for a part of the step", "definition": "The energy of the saddle less that of the path's start.", "eV": {"r²SCAN+rVV10": 0.0, "HSE06-D3(BJ)": 0.01, "rev-vdW-DF2": 0.01, "RPBE": 0.02}, "agreement": "The slab's 3 methods with dispersion span 0.01 eV.", "zero_point_term_to_add_eV": {"r²SCAN+rVV10": 0.0}}, {"quantity": "saddle's energy from the gas, for a part of the step", "definition": "The energy of the saddle less that of the reactants apart. It's negative where the saddle lies below the gas's level.", "eV": {"r²SCAN+rVV10": -2.13, "HSE06-D3(BJ)": -2.29, "rev-vdW-DF2": -1.82, "RPBE": -0.55}}, {"quantity": "largest rise", "definition": "Each method's own largest rise from one state to a later one, between the reactants and the products, among the states that it calculated. In r²SCAN+rVV10 it's from intermediate 1 to the products apart.", "eV": {"r²SCAN+rVV10": 1.4, "HSE06-D3(BJ)": 1.4, "rev-vdW-DF2": 1.25, "RPBE": 0.84}}, {"quantity": "adsorption energy", "definition": "The energy of intermediate 1 less that of the reactants apart. It's negative where the gas binds, before it reacts. Places near the reacting sites were searched, and DFT also began from the lowest pose of a separate search over the whole face.", "eV": {"r²SCAN+rVV10": -3.48, "HSE06-D3(BJ)": -3.63, "rev-vdW-DF2": -3.04, "RPBE": -1.67}}, {"quantity": "reaction energy", "definition": "The energy of the products apart less that of the reactants apart. It's negative where the step releases energy. The surface after was relaxed from this path's end, and may not be in its lowest form.", "eV": {"r²SCAN+rVV10": -2.08, "HSE06-D3(BJ)": -2.22, "rev-vdW-DF2": -1.79, "RPBE": -0.83}}, {"quantity": "reaction energy to the lowest product found", "definition": "The same equation's energy, to the lowest product of a separate search over sites and conformers, which a learned potential proposed and DFT relaxed. No path to that product was calculated. This case's series take this value. Its route or site, before it relaxed: at an OH bonded to one Hf, with the proton of a neighbour, an OH bonded to two Hf. In it O115 is bonded to Al127, Hf92 and Hf108; O121 is bonded to H124, Al127 and Hf97; Al127 is bonded to O115, O121, Cl130 and Cl128.", "eV": {"r²SCAN+rVV10": -2.2, "HSE06-D3(BJ)": -2.31, "rev-vdW-DF2": -1.96, "RPBE": -1.29}, "agreement": "The slab's 3 methods with dispersion agree on the sign, and span 0.35 eV, or 16% of r²SCAN+rVV10's value. RPBE, without dispersion, has the same sign as r²SCAN+rVV10."}], "notes": ["Where two minima follow each other on the path, the saddle between them wasn't located. They can differ in conformation or in bonding.", "No rate is given, since the barrier or the vibrations that were calculated don't support one.", "HSE06-D3(BJ)'s exact exchange is on VASP's coarser grid (PRECFOCK = Fast). "], "states": {"about": "All of these are r²SCAN+rVV10's, unless a key names another method. An atom's number is its place in the cell, and a bonded neighbour is any atom within about 1.3 times the sum of the covalent radii, which at a saddle can be a mere contact. Energies count from the surface before the step, with any arriving gas far away. An imaginary wavenumber is from DFT's curvature along a direction that the optimiser's model gave, so its size is roughly a lower limit. Stiff vibrations are the harmonic ones above 1300 cm⁻¹, of the atoms around the reacting bonds alone. A slab's gap and edges are those of the whole thin slab at its k-points, surface states and underside included, so they aren't the material's own. Where a molecule has no bound empty level, its LUMO is a state of its box. The dipole is the whole cell's, and is positive where its positive end is on top. Bader's charges are from VASP's smooth valence density, in basins that critic2 found, and in tests lay up to 0.23 e from those of our DFT code (about 6% of Si's, and 10% of H's). ", "in_order": [{"state": "the surface before the step", "is": "a minimum", "lengths_Å": {"O121–H124": 0.96}, "stiff_vibrations_per_cm": [3812], "bonded_neighbours_Å": {"O109": "Hf107 2.16, Hf100 2.16, Hf97 2.19", "O121": "H124 0.96, Hf97 2.04", "H124": "O121 0.96"}, "bader_charges_e": {"O109": -1.35, "O121": -1.29, "H124": 0.61}, "gap_eV": {"r²SCAN+rVV10": 4.84, "HSE06-D3(BJ)": 5.93}, "band_edges_from_the_vacuum_eV": {"r²SCAN+rVV10": {"highest_filled": -7.02, "lowest_empty": -2.18}, "HSE06-D3(BJ)": {"highest_filled": -7.75, "lowest_empty": -1.82}}, "dipole_e_Å": 0.01}, {"state": "the arriving gas", "is": "a molecule of AlCl₃", "lengths_Å": {"Al127–Cl128": 2.06}, "bonded_neighbours_Å": {"Al127": "Cl130 2.06, Cl129 2.06, Cl128 2.06", "Cl128": "Al127 2.06"}, "bader_charges_e": {"Al127": 2.36, "Cl128": -0.79}, "homo_lumo_gap_eV": {"r²SCAN+rVV10": 6.52, "HSE06-D3(BJ)": 7.16}}, {"state": "the path's start", "is": "a minimum", "energy_eV": -2.13, "lengths_Å": {"H124–Cl128": 2.09, "Al127–O121": 3.3, "O121–H124": 0.97, "Al127–O109": 1.79, "Al127–Cl128": 2.15}, "stiff_vibrations_per_cm": [3586], "bonded_neighbours_Å": {"O109": "Al127 1.79, Hf100 2.17, Hf97 2.48, Hf107 2.53", "O121": "H124 0.97, Hf97 1.98", "H124": "O121 0.97", "Al127": "O109 1.79, Cl129 2.12, Cl128 2.15, Cl130 2.20", "Cl128": "Al127 2.15"}, "bader_charges_e": {"O109": -1.51, "O121": -1.32, "H124": 0.65, "Al127": 2.41, "Cl128": -0.79, "sum over the atoms from the gas": 0.04}, "gap_eV": {"r²SCAN+rVV10": 4.52, "HSE06-D3(BJ)": 5.53}, "dipole_e_Å": -0.51, "other_bonds_since_the_reactants": "Hf107–Cl130 and H119–O122 formed, and O116–H119 parted"}, {"state": "the saddle", "is": "a saddle", "energy_eV": -2.13, "lengths_Å": {"H124–Cl128": 2.08, "Al127–O121": 3.21, "O121–H124": 0.97, "Al127–O109": 1.79, "Al127–Cl128": 2.15}, "angles_deg": {"O121–H124–Cl128": 151, "Al127–Cl128–H124": 79, "H124–O121–Al127": 50, "Cl128–Al127–O121": 64}, "stiff_vibrations_per_cm": [3589], "bonded_neighbours_Å": {"O109": "Al127 1.79, Hf100 2.19, Hf97 2.41, Hf107 2.56", "O121": "H124 0.97, Hf97 1.98", "H124": "O121 0.97", "Al127": "O109 1.79, Cl129 2.11, Cl128 2.15, Cl130 2.20", "Cl128": "Al127 2.15"}, "bader_charges_e": {"O109": -1.51, "O121": -1.33, "H124": 0.66, "Al127": 2.41, "Cl128": -0.79}, "gap_eV": {"r²SCAN+rVV10": 4.64, "HSE06-D3(BJ)": 5.64}, "dipole_e_Å": -0.47, "other_bonds_since_the_reactants": "Hf107–Cl130 and H119–O122 formed, and O116–H119 parted"}, {"state": "intermediate 1", "is": "a minimum", "energy_eV": -3.48, "lengths_Å": {"H124–Cl128": 2.68, "Al127–O121": 1.83, "O121–H124": 0.96, "Al127–O109": 1.93, "Al127–Cl128": 2.18}, "stiff_vibrations_per_cm": [3773], "bonded_neighbours_Å": {"O109": "Al127 1.93, Hf97 2.22, Hf100 2.28, Hf107 2.29", "O121": "H124 0.96, Al127 1.83, Hf97 2.15", "H124": "O121 0.96", "Al127": "O121 1.83, O109 1.93, Cl128 2.18, Cl129 2.23, Cl130 2.24", "Cl128": "Al127 2.18"}, "bader_charges_e": {"O109": -1.46, "O121": -1.41, "H124": 0.64, "Al127": 2.44, "Cl128": -0.82}, "gap_eV": {"r²SCAN+rVV10": 4.27, "HSE06-D3(BJ)": 5.27}, "dipole_e_Å": -0.69, "other_bonds_since_the_reactants": "Hf100–Cl129 and Hf107–Cl130 formed"}, {"state": "the path's end", "is": "no minimum, but the point to which the atoms were dragged", "energy_eV": -2.17, "lengths_Å": {"H124–Cl128": 1.28, "Al127–O121": 1.72, "O121–H124": 3.42, "Al127–O109": 1.79, "Al127–Cl128": 4.2}, "other_bonds_since_the_reactants": "Hf100–Cl129 and Hf107–Cl130 formed"}, {"state": "the surface after the step", "is": "a minimum", "lengths_Å": {"Al127–O121": 1.72, "Al127–O109": 1.79}, "bonded_neighbours_Å": {"O109": "Al127 1.79, Hf100 2.22, Hf107 2.24, Hf97 2.36", "O121": "Al127 1.72, Hf97 2.01", "Al127": "O121 1.72, O109 1.79, Cl129 2.13, Cl130 2.17"}, "bader_charges_e": {"O109": -1.49, "O121": -1.44, "Al127": 2.42}, "gap_eV": {"r²SCAN+rVV10": 4.85, "HSE06-D3(BJ)": 5.97}, "band_edges_from_the_vacuum_eV": {"r²SCAN+rVV10": {"highest_filled": -7.28, "lowest_empty": -2.43}, "HSE06-D3(BJ)": {"highest_filled": -8.04, "lowest_empty": -2.08}}, "dipole_e_Å": -0.17, "other_bonds_since_the_reactants": "Hf100–Cl129 and Hf107–Cl130 formed"}, {"state": "the leaving gas", "is": "a molecule of HCl", "lengths_Å": {"H124–Cl128": 1.28}, "stiff_vibrations_per_cm": [2973], "bonded_neighbours_Å": {"H124": "Cl128 1.28", "Cl128": "H124 1.28"}, "bader_charges_e": {"H124": 0.29, "Cl128": -0.29}, "homo_lumo_gap_eV": {"r²SCAN+rVV10": 7.79, "HSE06-D3(BJ)": 8.31}}]}, "structures": {"about": "Positions in Å of the reacting groups and the atoms that hold them, with the vacuum along +z. The slab is periodic in its plane, so two bonded atoms may be printed a cell apart. The minima and saddles are r²SCAN+rVV10's.", "the path's start": "Hf97 -3.71 9.27 14.85; Hf100 -1.09 6.79 14.80; Hf107 -0.53 10.92 15.15; O109 -1.49 8.68 15.80; O121 -4.21 8.87 16.71; H124 -3.74 8.80 17.56; Al127 -1.02 8.74 17.53; Cl128 -2.43 7.86 18.88; Cl129 0.80 7.81 18.09; Cl130 -1.21 10.92 17.75", "the saddle": "Hf97 -3.70 9.27 14.84; Hf100 -1.09 6.79 14.81; Hf107 -0.52 10.93 15.15; O109 -1.58 8.69 15.80; O121 -4.28 8.90 16.70; H124 -3.87 8.89 17.58; Al127 -1.18 8.74 17.55; Cl128 -2.61 8.04 19.00; Cl129 0.53 7.59 18.00; Cl130 -1.20 10.93 17.76", "the surface after the step": "Hf97 -3.70 9.30 14.78; Hf100 -1.08 6.80 14.84; Hf107 -0.58 10.92 15.12; O109 -1.47 8.89 15.45; O121 -3.72 8.80 16.72; Al127 -2.05 8.82 17.14; Cl129 -1.10 7.05 17.85; Cl130 -1.36 10.75 17.83"}, "notes_on_the_results": {"doubts": ["By the path's start, O116–H119 parted too. The equation doesn't show that, and the energies include it.", "At the saddle none of the step's own bonds is clearly forming or breaking: each is either well beyond a bond's length or little changed by the unstable mode, in which Cl129 moves most. So it's either a very loose saddle or that of another motion on the way, such as a group's turning. Values that rest on it are this path's, and a better path may lie lower."]}, "run_times": ["search for the step's paths with the learned potential PET-MAD and D3(BJ) (130 atoms): 10,382 s on 16 vCPUs (AMD EPYC).", "first guesses at the step's saddles with the learned potential PET-MAD and D3(BJ) (130 atoms): 517 s on 16 vCPUs (AMD EPYC).", "searches for saddles and their ends with a learned potential, and not DFT, 3 runs (130 atoms): 23 to 364 s each on one shared H100.", "turning groups about their bonds, with no energies: 4 s on 4 vCPUs (AMD EPYC).", "relaxations with a learned potential, and not DFT, 2 runs (128 to 130 atoms): 31 s each on one shared H100.", "checks of the proposed structures with the learned potential PET-MAD and D3(BJ), 2 runs (130 atoms): 41 to 563 s each on 8 vCPUs (AMD EPYC).", "r²SCAN+rVV10 relaxation in VASP, with the learned potential PET-MAD choosing the steps (126 atoms): 1,140 s on 16 vCPUs (Intel Xeon).", "r²SCAN+rVV10 single point in VASP, after a rough start in RPBE, 15 runs (126 to 130 atoms): 352 to 3,497 s each on 32 vCPUs (AMD EPYC, Intel Xeon).", "r²SCAN+rVV10 relaxation of a molecule in VASP, with the learned potential PET-MAD choosing the steps, 2 runs (2 to 4 atoms): 78 to 97 s each on 8 vCPUs (AMD EPYC).", "r²SCAN+rVV10 single point of a molecule in VASP, after a rough start in RPBE, 2 runs (2 to 4 atoms): 102 to 109 s each on 8 vCPUs (AMD EPYC).", "r²SCAN+rVV10 search for saddles and their ends in VASP, with the learned potential PET-MAD choosing the steps (130 atoms): 27,411 s on 32 vCPUs (Intel Xeon).", "r²SCAN+rVV10 relaxation in VASP, with the learned potential PET-MAD choosing the steps, 10 runs (128 to 130 atoms): 448 to 1,030 s each on 32 vCPUs (AMD EPYC, Intel Xeon).", "search for the lowest product with the learned potential PET-MAD and D3(BJ) (130 atoms): 510 s on 16 vCPUs (AMD EPYC).", "rev-vdW-DF2 single point in VASP, after a rough start in RPBE, 6 runs (126 to 130 atoms): 448 to 922 s each on 16 vCPUs (AMD EPYC).", "RPBE single point in VASP, after a rough start in RPBE, 6 runs (126 to 130 atoms): 376 to 786 s each on 16 vCPUs (AMD EPYC, Intel Xeon).", "HSE06-D3(BJ) single point in VASP, after a rough start in RPBE, 6 runs (126 to 130 atoms): 1,432 to 2,376 s each on 32 vCPUs (AMD EPYC, Intel Xeon).", "rev-vdW-DF2 single point of a molecule in VASP, after a rough start in RPBE, 2 runs (2 to 4 atoms): 28 to 64 s each on 8 vCPUs (AMD EPYC).", "RPBE single point of a molecule in VASP, after a rough start in RPBE, 2 runs (2 to 4 atoms): 21 to 31 s each on 8 vCPUs (AMD EPYC).", "HSE06-D3(BJ) single point of a molecule in VASP, after a rough start in RPBE, 2 runs (2 to 4 atoms): 35 to 42 s each on 8 vCPUs (AMD EPYC).", "r²SCAN+rVV10 force constants by finite differences in VASP, 5 runs (126 to 130 atoms): 5,380 to 12,838 s each on 32 vCPUs (AMD EPYC, Intel Xeon).", "r²SCAN+rVV10 force constants by finite differences in VASP, 2 runs (2 to 4 atoms): 376 to 658 s each on 8 vCPUs (AMD EPYC)."]}